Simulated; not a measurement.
{"formula": "Gd3ZnAlS7", "space_group": "P6_3", "property": "Raman spectrum", "method": {"name": "harmonic modes at Γ, from force constants by displacements in r²SCAN, and Born charges and Raman tensors by perturbation theory in PBEsol, with Placzek's formula for a powder's areas at 532 nm and 300 K, off resonance", "program": "The DFT code, with our own scripts for the modes, their symmetries and their areas", "known_error": "In our tests on 11 magnets with a gap, ten of them with a U, half of 62 measured Raman lines were met within 1.2%, and nine in ten within 3.8%."}, "notes": ["Strongest means of largest area. Widths aren't calculated, and a narrow line may stand taller.", "At third order the DFT code takes a magnet only in a GGA without a U, whose gap is usually far too narrow, and the response may then be several times too large. So the lines' areas, the permittivity and any longitudinal frequency are unsettled, and nothing that rests on them counts as a value.", "Only a few kinds of bond are examined in naming a mode's motion, so it may also stretch others.", "The magnetic order has less symmetry than the atoms, and the modes are averaged over its domains, so any splitting that it causes is left out.", "Scattering by magnons is left out.", "The remaining notes are on the crystal's structure and ground state.", "The gap in r²SCAN is typically 20 to 30% too narrow, by our tests.", "r²SCAN can choose the wrong magnetic order, or give one to a crystal that really has none."], "caution": "Some of these results are doubtful; see the notes after them.", "structure": {"cell": {"a": 9.785, "c": 6.21}, "sites": [["Gd", "6c", 0.1524, 0.3792, 0], ["Zn", "2a", 0, 0, 0.1602], ["Al", "2b", "1/3", "2/3", 0.4224], ["S", "2b", "1/3", "2/3", 0.7843], ["S", "6c", 0.0948, 0.572, 0.2686], ["S", "6c", 0.1099, 0.2561, 0.5795]], "relaxed_in": "r²SCAN", "starting_structure": "a calculated one from the Materials Project"}, "values": {"lines_allowed_by_symmetry": 34, "strongest_line_cm-1": null, "strongest_line_percent_of_area": null, "strongest_line_efficiency_1e-9_per_cm_per_sr": null, "total_efficiency_1e-9_per_cm_per_sr": null, "lines": [{"frequency_cm-1": 44, "symmetry": "A", "area_percent_of_strongest": null, "kinetic_energy_and_motion": "Zn 62%, Gd 32%"}, {"frequency_cm-1": 47, "symmetry": "A", "area_percent_of_strongest": null, "kinetic_energy_and_motion": "Gd 66%, Zn 26%"}, {"frequency_cm-1": 67, "symmetry": "E2", "area_percent_of_strongest": null, "kinetic_energy_and_motion": "Gd 80%"}, {"frequency_cm-1": 75, "symmetry": "E1", "area_percent_of_strongest": null, "kinetic_energy_and_motion": "Gd 88%"}, {"frequency_cm-1": 80, "symmetry": "E2", "area_percent_of_strongest": null, "kinetic_energy_and_motion": "Gd 59%, Zn 22%, S 19%"}, {"frequency_cm-1": 91, "symmetry": "E1", "area_percent_of_strongest": null, "kinetic_energy_and_motion": "Gd 76%"}, {"frequency_cm-1": 93, "symmetry": "E2", "area_percent_of_strongest": null, "kinetic_energy_and_motion": "Gd 77%"}, {"frequency_cm-1": 98, "symmetry": "E2", "area_percent_of_strongest": null, "kinetic_energy_and_motion": "Gd 53%, Zn 27%, S 19%"}, {"frequency_cm-1": 118, "symmetry": "E1", "area_percent_of_strongest": null, "kinetic_energy_and_motion": "Zn 36%, S 35%, Gd 28%"}, {"frequency_cm-1": 137, "symmetry": "A", "area_percent_of_strongest": null, "kinetic_energy_and_motion": "Gd 62%, S 36%"}, {"frequency_cm-1": 139, "symmetry": "E1", "area_percent_of_strongest": null, "kinetic_energy_and_motion": "S 51%, Al 25%, Gd 22%"}, {"frequency_cm-1": 149, "symmetry": "E2", "area_percent_of_strongest": null, "kinetic_energy_and_motion": "S 58%, Al 33%"}, {"frequency_cm-1": 159, "symmetry": "A", "area_percent_of_strongest": null, "kinetic_energy_and_motion": "S 66%, Gd 27%"}, {"frequency_cm-1": 180, "symmetry": "E1", "area_percent_of_strongest": null, "kinetic_energy_and_motion": "S 83%"}, {"frequency_cm-1": 180, "symmetry": "A", "area_percent_of_strongest": null, "kinetic_energy_and_motion": "S 57%, Gd 39%"}, {"frequency_cm-1": 195, "symmetry": "E2", "area_percent_of_strongest": null, "kinetic_energy_and_motion": "S 87%"}, {"frequency_cm-1": 197, "symmetry": "A", "area_percent_of_strongest": null, "kinetic_energy_and_motion": "S 95%"}, {"frequency_cm-1": 211, "symmetry": "A", "area_percent_of_strongest": null, "kinetic_energy_and_motion": "S 87%"}, {"frequency_cm-1": 211, "symmetry": "E1", "area_percent_of_strongest": null, "kinetic_energy_and_motion": "S 93%"}, {"frequency_cm-1": 212, "symmetry": "E2", "area_percent_of_strongest": null, "kinetic_energy_and_motion": "S 97%"}, {"frequency_cm-1": 230, "symmetry": "E2", "area_percent_of_strongest": null, "kinetic_energy_and_motion": "S 94%"}, {"frequency_cm-1": 230, "symmetry": "E1", "area_percent_of_strongest": null, "kinetic_energy_and_motion": "S 96%"}, {"frequency_cm-1": 237, "symmetry": "E1", "area_percent_of_strongest": null, "kinetic_energy_and_motion": "S 85%"}, {"frequency_cm-1": 244, "symmetry": "E2", "area_percent_of_strongest": null, "kinetic_energy_and_motion": "S 94%"}, {"frequency_cm-1": 260, "symmetry": "E2", "area_percent_of_strongest": null, "kinetic_energy_and_motion": "S 94%"}, {"frequency_cm-1": 268, "symmetry": "A", "area_percent_of_strongest": null, "kinetic_energy_and_motion": "S 80%, Al 20%"}, {"frequency_cm-1": 282, "symmetry": "E1", "area_percent_of_strongest": null, "kinetic_energy_and_motion": "S 96%"}, {"frequency_cm-1": 344, "symmetry": "A", "area_percent_of_strongest": null, "kinetic_energy_and_motion": "S 97%; stretches Zn–S"}, {"frequency_cm-1": 354, "symmetry": "A", "area_percent_of_strongest": null, "kinetic_energy_and_motion": "S 99%"}, {"frequency_cm-1": 355, "symmetry": "E2", "area_percent_of_strongest": null, "kinetic_energy_and_motion": "S 70%, Zn 29%; stretches Zn–S"}, {"frequency_cm-1": 361, "symmetry": "E1", "area_percent_of_strongest": null, "kinetic_energy_and_motion": "S 69%, Zn 30%; stretches Zn–S"}, {"frequency_cm-1": 432, "symmetry": "E1", "area_percent_of_strongest": null, "kinetic_energy_and_motion": "Al 56%, S 43%; stretches Al–S"}, {"frequency_cm-1": 446, "symmetry": "E2", "area_percent_of_strongest": null, "kinetic_energy_and_motion": "Al 56%, S 43%; stretches Al–S"}, {"frequency_cm-1": 462, "symmetry": "A", "area_percent_of_strongest": null, "kinetic_energy_and_motion": "Al 60%, S 40%; stretches Al–S"}], "optical_modes_by_where_symmetry_allows_them": {"Raman": "12E2", "Raman and infrared": "11A + 11E1", "neither Raman nor infrared": "12B"}, "mean_electronic_permittivity_in_PBEsol": null}, "ground_state": {"method": "r²SCAN", "program": "dft", "energy_above_hull_meV_per_atom": 41, "magnetic_order": "antiferromagnetic", "kind_of_order_is_decided_in_this_method": false}, "notes_on_the_results": {"notes": ["Its lines under 50 cm⁻¹ aren't counted among the strongest, in the shares or in the efficiencies. They lie close to the laser's own line, and their areas go nearly as the inverse square of an unsure frequency. As calculated, and in percent of the strongest line above 50 cm⁻¹, those areas are 51 at 44 and 13 at 47 cm⁻¹.", "By the unsettled areas, the line of largest area above 50 cm⁻¹, at 344 cm⁻¹ and of symmetry A, has an efficiency of 575 × 10⁻⁹ per cm and steradian, and 18% of the area of all the transverse lines above 50 cm⁻¹. Together, they have 3229 × 10⁻⁹ per cm and steradian.", "The line at 137 cm⁻¹ is 88% as strong as the strongest, so a small error could make them change places.", "In the vibration at 344 cm⁻¹, with the largest move of an atom taken as 0.1 Å, the first-order changes of length include +0.10 Å for Zn–S (2.23 Å long), +0.01 to +0.02 Å for Al–S (2.25 Å long) and −0.04 to +0.02 Å for Gd–S (2.78 to 3.05 Å long, and changing most at 2.82).", "For the three strongest lines above 50 cm⁻¹ by the unsettled areas, the sites with at least 15% of the kinetic energy are: S3 (95%) in the A line at 344 cm⁻¹; Gd (62%) and S3 (31%) in the A line at 137 cm⁻¹; S2 (50%) and Gd (27%) in the A line at 159 cm⁻¹. An element's sites are numbered in the structure's order.", "With a least direct gap of only 1.42 eV in PBEsol, the Raman strengths are rough, and in our test a gap of 1.2 eV gave ZnO the wrong strongest line. They grow fast as a gap narrows, so any error in the gap shows in them, and a laser of 2.33 eV that is near the real gap, or above it, gives other strengths, by resonance.", "Polar modes are given at their transverse frequencies, with only the Raman area that is scattered within about 15 cm⁻¹ of those. Their longitudinal and oblique waves scatter at other frequencies, up to 480 cm⁻¹, and are left out of the lines, the total and the shares.", "A separate calculation of its harmonic spectrum, by frozen waves, found no imaginary mode at its own wavevectors.", "The remaining notes are on the crystal's structure and ground state.", "The crystal's relaxation moved far from the starting structure.", "The magnetic order is undecided, since the lowest states are too close to rank with confidence."]}, "run_times": {"this_property": ["r²SCAN finite-difference Γ-point phonons with their ground state (24 atoms, 45 k-points, spin-polarised): 2.2 h on 16 vCPUs (Intel Xeon).", "PBEsol single point, 4 runs (24 atoms, spin-polarised): from 23 s (45 k-points) to 66 s (96 k-points) on 16 vCPUs (Intel Xeon), summing to 3.1 min.", "PBEsol DFPT Raman tensors and χ⁽²⁾ with their ground state (24 atoms, 36 k-points, 288-point k-mesh for the field's response in a reduced basis, spin-polarised): 3.4 h on 32 vCPUs (Intel Xeon).", "PBEsol DFPT permittivity and Born charges with their ground state (24 atoms, 45 k-points, further k-points of its own for the field's response, spin-polarised): 4.7 min on 16 vCPUs (Intel Xeon).", "PBEsol single point with band energies, 3 runs (24 atoms, 96 k-points, spin-polarised): from 63 s (bands at 21 k-points) to 2.3 min (bands at 165 k-points) on 16 vCPUs (Intel Xeon), summing to 4.7 min.", "Together these used 147 vCPU-hours."]}}